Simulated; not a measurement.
{"formula": "K2TlYF6", "space_group": "R3", "property": "orbital make-up of the electronic states", "method": {"name": "r²SCAN, with Löwdin's projections of the states", "program": "our DFT code", "known_error": "In our tests on 61 crystals, our DFT code and VASP agreed within 0.05 eV on a centre and 1 point on a share nine times in ten, but another choice of orbitals often changes a share by 10 to 60% of itself, and typically moves a centre by 0.1 eV, or by 0.3 for an early metal's d and 0.7 for a metal's p."}, "notes": ["Our DFT code projects the states on free atoms' orbitals, made orthogonal by Löwdin's method, and our own script averages over energy, so counts and shares are approximate.", "A shell's centre is the mean energy of the middle 80% of its filled states, over all its element's atoms, and its marks are the means around their 10% and 90% points. Its count includes its share of the bonds, so a formally empty shell has one too.", "What a shell has below the lowest energy that is counted, as in the 2s bands of N, O and F, is left out, so its count can be short.", "Energies are from the valence-band top, and states are counted down to −12 eV, or −17 for K 3p and Tl 6s. A shell may have gaps between its marks, so its centre is a mean and needn't be a level. Weight in a distant band can pull a mark far out, and the centre too.", "The shares of the highest filled and the lowest empty state are means over any states that are degenerate with them. Those within 0.3 eV can differ, since a flatter band nearby can outweigh that state.", "The rest of the states lies in shells that aren't named, such as most elements' outer s, or in no orbital, as between the atoms. Most metals' empty p shells aren't projected on, so their neighbours' counts and shares take in part of that weight.", "The d shell of Y is wide enough to take in part of the neighbours' states, so its weight in the filled states can be too high.", "These states are calculated without spin–orbit coupling, which would split Tl 6p.", "The remaining notes are on the crystal's structure and ground state.", "The gap of a halide in r²SCAN is typically 25 to 35% too narrow, by our tests.", "With spin–orbit coupling a gap in r²SCAN is usually too narrow, so it needn't be nearer the real one than the gap without."], "structure": {"cell": {"a": 6.495, "c": 16.553}, "sites": [["K", "3a", 0, 0, 0], ["K", "3a", 0, 0, 0.4904], ["Tl", "3a", 0, 0, 0.2201], ["Y", "3a", 0, 0, 0.707], ["F", "9b", 0.0237, 0.3968, 0.4375], ["F", "9b", 0.0794, 0.6764, 0.2888]], "relaxed_in": "r²SCAN", "starting_structure": "a calculated one from the Alexandria database"}, "values": {"filled_shells": {"K 3p": {"electrons_per_atom": 6.0, "centre_eV": -10.84, "lower_mark_eV": -10.9, "upper_mark_eV": -10.7}, "Tl 6s": {"electrons_per_atom": 1.9, "centre_eV": -1.83, "lower_mark_eV": -4.0, "upper_mark_eV": -0.1}, "Tl 6p": {"electrons_per_atom": 0.4, "centre_eV": -2.62, "lower_mark_eV": -4.7, "upper_mark_eV": -1.9}, "Y 4d": {"electrons_per_atom": 1.0, "centre_eV": -2.79, "lower_mark_eV": -3.3, "upper_mark_eV": -2.2}, "F 2p": {"electrons_per_atom": 5.7, "centre_eV": -2.22, "lower_mark_eV": -3.0, "upper_mark_eV": -1.7}}, "shares_within_0.3_eV_of_the_valence_band_top_percent": {"Tl 6s": 48, "F 2p": 45, "Y 4d": 2, "the rest": 5}, "shares_within_0.3_eV_of_the_conduction_band_bottom_percent": {"Tl 6p": 62, "F 2p": 4, "Y 4d": 1, "Tl 6s": 1, "the rest": 32}, "shares_of_the_highest_filled_state_percent": {"F 2p": 49, "Tl 6s": 48, "the rest": 4}, "shares_of_the_lowest_empty_state_percent": {"Tl 6p": 62, "F 2p": 4, "the rest": 34}}, "ground_state": {"method": "r²SCAN", "program": "our DFT code", "energy_above_hull_meV_per_atom": 62, "magnetic_order": "none"}, "notes_on_the_results": {"notes": ["The highest energy at which K 3p holds most of the states is −10.73 eV, and the next band begins 2.05 eV above that."]}, "run_times": {"this_property": ["Our DFT code, r²SCAN single point with density of states (10 atoms, 5×5×5 k-mesh, 11×11×11 k-mesh for the density of states): 46 s on 16 vCPUs (Intel Xeon)."]}}